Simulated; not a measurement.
{"title": "H₂O replacing H on (*Si)₃SiH, on Si(111), with one H on each top Si atom", "sort": "exchange of an end group", "process": "chemical etching, by neutral molecules or atoms in a vacuum, with no ions, light or solvent", "equation": "(*Si)₃SiH + H₂O(g) → (*Si)₃Si(OH) + H₂(g)", "notation": "A star marks an atom that is bound to the rest of the solid, a dot a dangling bond, and (g) one molecule or atom in the gas.", "surface": "Si(111), with one H on each top Si atom.", "molecules": ["H₂O, water"], "series": [{"series": "A molecule breaks one of a surface atom's bonds (the proton's relay: none; the surface: Si(111), with one H on each top Si atom; the site: 1; the bond: to H; the atom's end groups: H; the atom's bonds to the solid: 3)", "what_changes": "the etchant", "here": "H₂O"}, {"series": "A molecule breaks one of a surface atom's bonds (the etchant: H₂O; the surface: Si(111), with one H on each top Si atom; the site: 1; the bond: to H; the atom's end groups: H; the atom's bonds to the solid: 3)", "what_changes": "the proton's relay", "here": "none"}, {"series": "A molecule breaks one of a surface atom's bonds (the etchant: H₂O; the proton's relay: none; the atom's end groups: H; the atom's bonds to the solid: 3; the kind of bond: an end group's)", "what_changes": "the surface and its site", "here": "Si(111), with one H on each top Si atom; site 1; (*Si)₃SiH; bond to H"}], "method": {"slab": "The slab was cut from the bulk crystal, with 3 bilayers and an H-capped back. The lowest bilayer and its H are held. For this record DFT relaxed all but the 27 held atoms of the slab's 72 (Si₅₄H₁₈), in a periodic cell of 11.53 by 11.53 Å at 120° (1.15 nm²) that is 25 Å high.", "dft": "Plane-wave PAW DFT, with a cutoff of 540 eV (around which the plane waves fade out), a 2×2 mesh of k-points shifted from Γ by 0.5 and 0.5 of a step, Gaussian smearing of 0.01 eV and a dipole correction. Each gas is one molecule in a box, at the same cutoff. Structures were converged on r²SCAN+rVV10's own forces, to 0.03 eV/Å unless a doubt says otherwise, by our optimiser, in which a learned potential only chooses the next point. Each energy is then a single point with a search for lower electronic states, magnetic ones included. The values in HSE06-D3(BJ), rev-vdW-DF2, RPBE and ωB97M-V are such single points on r²SCAN+rVV10's structures, and not those methods' own minima or saddles. RPBE has no dispersion term, so can put a state that dispersion binds, as it does a large adsorbed molecule, far too high.", "search": "Paths were searched with the potential PET-MAD (PET-MAD-S 1.6, learned from r²SCAN without spin), with D3(BJ) added. From 1 choice of reacting atoms it relaxed 112 poses with the bonds half made, tried to climb from 16 of them to saddles, and drove the bonds from 10 other starts, and found 26 paths, repeats included. 3 of the lowest paths were then tried in DFT. The record gives one that runs downhill from the gas if there is one, and otherwise the lowest, preferring those without side reactions. Each saddle has a negative curvature in DFT, and was followed down on both sides. A lower path, or another reaction altogether, may exist. Any barrier between the gas and the path's start wasn't searched for in DFT. Beside those counts, a second search from 33 new starts, with another learned potential, offered DFT one further path. The lowest product was also sought by a second search, from new starts.", "clusters": "A value “on a cluster” is the slab's in ωB97M-V, plus the named method's less ωB97M-V's on H12OSi4, which is cut from each structure around the reacting atoms, with H on its 9 cut bonds. A gas is its own cluster. Those runs are the DFT code's, all-electron and scalar-relativistic, with the functionals in x2c-TZVPPall with added diffuse functions, and with no counterpoise correction. CCSD(T) is on restricted Hartree–Fock orbitals, with a frozen core and frozen natural orbitals, in x2c-TZVPPall, and MP2 adds the step to x2c-QZVPPall with diffuse functions, without extrapolating. Whatever the cluster leaves out, such as most of a molecule's binding by dispersion, stays the hybrid's. As a test of the cut, the change from r²SCAN+rVV10 to ωB97M-V in the barrier differs by 0.01 eV between cluster and slab, or 1% of that value.", "zero_point_terms": "They are harmonic, from the vibrations of 8 atoms at and around the reacting bonds, with all the others held.", "warnings": "The optimiser's points go through the program's interface for dynamics, which can warn of a trajectory's energy whenever the search jumps to an unrelated structure. A real change of electronic state at a given structure shows against its single point, and is then listed as a doubt."}, "known_errors": ["Where 17 saddles from the same search were set against experiments, mostly for small molecules on silicon and metals, r²SCAN+rVV10's energy from the gas was off by 0.38 eV on average (70% of their mean size), and too low in 16. Against seven measured activation energies of eliminations from silanes, halodisilanes and germanes in the gas, r²SCAN+rVV10 with zero-point terms was off by 0.18 eV on average (8%), and missed our mark on the changes between like reactions (0.28 eV off, or about 100% of their mean size). On those molecules ωB97M-V (7%) and CCSD(T) (5%) met our marks. The highest step of one atom's removal didn't predict the measured activation energies of eight whole etches of Si and SiO₂, and missed our mark. Three of those, all by halogens or their atoms, had a stage for which no path to a stable product was found, and the other five were off by 0.8 eV on average (about 80%).", "In a random 44 steps with a whole barrier, a harder search from another seed moved that by a mean 0.04 eV (3%), and lowered no highest saddle by over 0.05 eV, but in two it found only a barrier 0.3 or 0.5 eV (5 or 48%) higher. Of eight with a partial or stray path, it lowered one by 1.05 eV (75% of those barriers' mean). Of 11 with no barrier, it gave a saddle in one. ", "Energies are electronic ones, extrapolated to no smearing, with no zero-point, thermal or entropy terms and no spin–orbit coupling. They hold for this slab and coverage, and the slab's size wasn't varied for this case."], "reacting_bonds": {"mechanism_searched": "The reacting Si atom gains OH, and the H atom from which it parts gains H.", "site_and_mechanism": "directly", "bonds_to_form": ["Si46–O73", "H64–H74"], "bonds_to_break": ["O73–H74", "Si46–H64"]}, "outcome": "One saddle was found on the path.", "values": [{"quantity": "barrier", "definition": "The energy of the saddle less that of the path's start.", "eV": {"r²SCAN+rVV10": 1.49, "CCSD(T) on a cluster": 1.79, "HSE06-D3(BJ)": 1.6, "rev-vdW-DF2": 1.46, "RPBE": 1.72, "ωB97M-V": 1.67}, "agreement": "The slab's 4 methods with dispersion span 0.21 eV, or 14% of r²SCAN+rVV10's value.", "zero_point_term_to_add_eV": {"r²SCAN+rVV10": -0.08}}, {"quantity": "saddle's energy from the gas", "definition": "The energy of the saddle less that of the reactants apart. It's negative where the saddle lies below the gas's level.", "eV": {"r²SCAN+rVV10": 1.39, "CCSD(T) on a cluster": 1.69, "HSE06-D3(BJ)": 1.47, "rev-vdW-DF2": 1.36, "RPBE": 1.77, "ωB97M-V": 1.57}, "agreement": "The slab's 4 methods with dispersion agree on the sign, and span 0.21 eV, or 15% of r²SCAN+rVV10's value. RPBE, without dispersion, has the same sign as r²SCAN+rVV10.", "zero_point_term_to_add_eV": {"r²SCAN+rVV10": -0.05}}, {"quantity": "reverse barrier", "definition": "The energy of the saddle less that of the path's end.", "eV": {"r²SCAN+rVV10": 2.03, "CCSD(T) on a cluster": 2.26, "HSE06-D3(BJ)": 2.0, "rev-vdW-DF2": 1.99, "RPBE": 2.15, "ωB97M-V": 2.15}, "agreement": "The slab's 4 methods with dispersion span 0.16 eV, or 8% of r²SCAN+rVV10's value.", "zero_point_term_to_add_eV": {"r²SCAN+rVV10": 0.03}}, {"quantity": "largest rise", "definition": "Each method's own largest rise from one state to a later one, between the reactants and the products, among the states that it calculated. In r²SCAN+rVV10 it's from the path's start to the saddle.", "eV": {"r²SCAN+rVV10": 1.49, "CCSD(T) on a cluster": 1.79, "HSE06-D3(BJ)": 1.6, "rev-vdW-DF2": 1.46, "RPBE": 1.77, "ωB97M-V": 1.67}, "agreement": "The slab's 4 methods with dispersion span 0.21 eV, or 14% of r²SCAN+rVV10's value.", "zero_point_term_to_add_eV": {"r²SCAN+rVV10": -0.08}}, {"quantity": "adsorption energy", "definition": "The energy of the path's start less that of the reactants apart. It's negative where the gas binds, before it reacts. Only places near the reacting sites were searched.", "eV": {"r²SCAN+rVV10": -0.11, "CCSD(T) on a cluster": -0.11, "HSE06-D3(BJ)": -0.12, "rev-vdW-DF2": -0.1, "RPBE": 0.05, "ωB97M-V": -0.11}, "agreement": "The slab's 4 methods with dispersion agree on the sign, and span 0.02 eV, or 18% of r²SCAN+rVV10's value. RPBE, without dispersion, has the opposite sign to r²SCAN+rVV10.", "zero_point_term_to_add_eV": {"r²SCAN+rVV10": 0.03}}, {"quantity": "reaction energy", "definition": "The energy of the products apart less that of the reactants apart. It's negative where the step releases energy. The surface after was relaxed from this path's end, and may not be in its lowest form.", "eV": {"r²SCAN+rVV10": -0.61, "CCSD(T) on a cluster": -0.53, "HSE06-D3(BJ)": -0.46, "rev-vdW-DF2": -0.59, "RPBE": -0.38, "ωB97M-V": -0.54}, "agreement": "The slab's 4 methods with dispersion agree on the sign, and span 0.15 eV, or 25% of r²SCAN+rVV10's value. RPBE, without dispersion, has the same sign as r²SCAN+rVV10.", "zero_point_term_to_add_eV": {"r²SCAN+rVV10": -0.14}}, {"quantity": "reaction energy before anything leaves", "definition": "The energy of the path's end less that of the reactants apart.", "eV": {"r²SCAN+rVV10": -0.64, "CCSD(T) on a cluster": -0.57, "HSE06-D3(BJ)": -0.52, "rev-vdW-DF2": -0.63, "RPBE": -0.38, "ωB97M-V": -0.58}, "agreement": "The slab's 4 methods with dispersion agree on the sign, and span 0.12 eV, or 19% of r²SCAN+rVV10's value. RPBE, without dispersion, has the same sign as r²SCAN+rVV10.", "zero_point_term_to_add_eV": {"r²SCAN+rVV10": -0.08}}, {"quantity": "desorption energy of what leaves", "definition": "The energy of the products apart less that of the path's end. It includes the surface's relaxation afterwards, and no barrier to it was searched for.", "eV": {"r²SCAN+rVV10": 0.03, "CCSD(T) on a cluster": 0.05, "HSE06-D3(BJ)": 0.06, "rev-vdW-DF2": 0.05, "RPBE": 0.01, "ωB97M-V": 0.05}, "agreement": "The slab's 4 methods with dispersion agree on the sign, and span 0.03 eV.", "zero_point_term_to_add_eV": {"r²SCAN+rVV10": -0.06}}], "rate_constants": {"about": "log₁₀ of rates in s⁻¹ over one saddle at one site, by harmonic transition-state theory. Each takes its method's energies, and r²SCAN+rVV10's quantum vibrations of the atoms that the zero-point terms cover, with those under 50 cm⁻¹ raised to that. The spread is that of the methods with dispersion. It isn't the whole error, since tunnelling, other paths, anharmonic motion and the other atoms' entropy are left out. None is given where a barrier is too low for the theory, or from a molecule that the method binds by under 3kT. They haven't been checked against measurements, and aren't rates of growth or etching.", "tables": [{"of": "From the gas over the saddle. It's for a free site and an ideal gas at 1 Torr, and holds while adsorbed molecules mostly desorb again. None is given where they would mostly fill the site.", "rates": [{"celsius": 25, "log10_per_second": {"r²SCAN+rVV10": -19.7, "CCSD(T) on a cluster": -24.8, "HSE06-D3(BJ)": -21.2, "rev-vdW-DF2": -19.3, "RPBE": -26.2, "ωB97M-V": -22.8}, "spread_in_decades": 5.5}, {"celsius": 250, "log10_per_second": {"r²SCAN+rVV10": -10.2, "CCSD(T) on a cluster": -13.1, "HSE06-D3(BJ)": -11.0, "rev-vdW-DF2": -9.9, "RPBE": -13.9, "ωB97M-V": -11.9}, "spread_in_decades": 3.2}, {"celsius": 600, "log10_per_second": {"r²SCAN+rVV10": -4.9, "CCSD(T) on a cluster": -6.6, "HSE06-D3(BJ)": -5.4, "rev-vdW-DF2": -4.7, "RPBE": -7.1, "ωB97M-V": -6.0}, "spread_in_decades": 1.9}]}, {"of": "From the path's start over the saddle. The molecule can desorb instead, so this doesn't rank gases by how readily they react.", "rates": [{"celsius": 25, "log10_per_second": {"r²SCAN+rVV10": -13.1, "CCSD(T) on a cluster": -18.1, "HSE06-D3(BJ)": -14.8, "rev-vdW-DF2": null, "RPBE": null, "ωB97M-V": -16.1}}]}]}, "notes": ["A separate search over sites and conformers found no product of this equation alone that lies more than 0.05 eV below this path's."], "states": {"about": "All of these are r²SCAN+rVV10's, unless a key names another method. An atom's number is its place in the cell, and a bonded neighbour is any atom within about 1.3 times the sum of the covalent radii, which at a saddle can be a mere contact. Energies count from the surface before the step, with any arriving gas far away. An imaginary wavenumber is from DFT's curvature along a direction that the optimiser's model gave, so its size is a lower limit. Stiff vibrations are the harmonic ones above 1300 cm⁻¹, of the atoms around the reacting bonds alone. Bader's charges are left out where their basins were doubtful, and on a slab with covalent bonds between like atoms, where their signs can mislead. Löwdin's are on another scale, and are too positive by the electrons that their orbitals miss, as their mean shows. A slab's gap and edges are those of the whole thin slab at its k-points, surface states and underside included, so they aren't the material's own. Those points omit Γ, so they can overstate even the slab's gap, and serve only to compare states. Where a molecule has no bound empty level, its LUMO is a state of its box. The dipole is the whole cell's, and is positive where its positive end is on top.", "in_order": [{"state": "the surface before the step", "is": "a minimum", "lengths_Å": {"Si46–H64": 1.49}, "stiff_vibrations_per_cm": [2149], "bonded_neighbours_Å": {"Si46": "H64 1.49, Si45 2.34, Si37 2.35, Si43 2.35", "H64": "Si46 1.49"}, "loewdin_charges_e": {"Si46": 0.15, "H64": -0.05, "mean of all atoms": 0.04}, "gap_eV": {"r²SCAN+rVV10": 1.42, "HSE06-D3(BJ)": 1.85}, "band_edges_from_the_vacuum_eV": {"r²SCAN+rVV10": {"highest_filled": -5.04, "lowest_empty": -3.62}, "HSE06-D3(BJ)": {"highest_filled": -5.27, "lowest_empty": -3.42}}, "dipole_e_Å": 0.0}, {"state": "the arriving gas", "is": "a molecule of H₂O", "lengths_Å": {"O73–H74": 0.96}, "stiff_vibrations_per_cm": [1642, 3811, 3913], "bonded_neighbours_Å": {"O73": "H74 0.96, H75 0.96", "H74": "O73 0.96"}, "loewdin_charges_e": {"O73": -0.73, "H74": 0.43, "mean of all atoms": 0.04}, "homo_lumo_gap_eV": {"r²SCAN+rVV10": 7.22, "HSE06-D3(BJ)": 7.97}}, {"state": "the path's start", "is": "a minimum", "energy_eV": -0.11, "lengths_Å": {"Si46–O73": 4.04, "H64–H74": 2.03, "O73–H74": 0.96, "Si46–H64": 1.5}, "stiff_vibrations_per_cm": [1637, 2118, 3779, 3880], "bonded_neighbours_Å": {"Si46": "H64 1.50, Si37 2.34, Si43 2.35, Si45 2.35", "H64": "Si46 1.50", "O73": "H75 0.96, H74 0.96", "H74": "O73 0.96"}, "loewdin_charges_e": {"Si46": 0.16, "H64": -0.08, "O73": -0.72, "H74": 0.41, "mean of all atoms": 0.04}, "gap_eV": {"r²SCAN+rVV10": 1.42, "HSE06-D3(BJ)": 1.85}, "dipole_e_Å": -0.18}, {"state": "the saddle", "is": "a saddle", "energy_eV": 1.39, "lengths_Å": {"Si46–O73": 1.89, "H64–H74": 1.14, "O73–H74": 1.13, "Si46–H64": 1.78}, "angles_deg": {"H74–O73–Si46": 75, "H64–Si46–O73": 69, "O73–H74–H64": 134, "Si46–H64–H74": 81}, "imaginary_wavenumber_per_cm": 1191, "stiff_vibrations_per_cm": [1309, 1607, 1914, 3678], "bonded_neighbours_Å": {"Si46": "H64 1.78, O73 1.89, Si37 2.35, Si43 2.35, Si45 2.41", "H64": "Si46 1.78", "O73": "H75 0.97, H74 1.13, Si46 1.89", "H74": "O73 1.13"}, "loewdin_charges_e": {"Si46": 0.46, "H64": -0.2, "O73": -0.65, "H74": 0.33, "mean of all atoms": 0.04}, "gap_eV": {"r²SCAN+rVV10": 1.41, "HSE06-D3(BJ)": 1.84}, "dipole_e_Å": 0.17}, {"state": "the path's end", "is": "a minimum", "energy_eV": -0.64, "lengths_Å": {"Si46–O73": 1.66, "H64–H74": 0.74, "O73–H74": 2.68, "Si46–H64": 4.76}, "stiff_vibrations_per_cm": [3833, 4395], "bonded_neighbours_Å": {"Si46": "O73 1.66, Si43 2.35, Si45 2.35, Si37 2.35", "H64": "H74 0.74", "O73": "H75 0.96, Si46 1.66", "H74": "H64 0.74"}, "loewdin_charges_e": {"Si46": 0.64, "H64": 0.04, "O73": -0.74, "H74": 0.04, "mean of all atoms": 0.04}, "gap_eV": {"r²SCAN+rVV10": 1.41, "HSE06-D3(BJ)": 1.83}, "dipole_e_Å": 0.03}, {"state": "the surface after the step", "is": "a minimum", "lengths_Å": {"Si46–O73": 1.66}, "stiff_vibrations_per_cm": [3838], "bonded_neighbours_Å": {"Si46": "O73 1.66, Si43 2.35, Si37 2.35, Si45 2.35", "O73": "H75 0.96, Si46 1.66"}, "loewdin_charges_e": {"Si46": 0.64, "O73": -0.74, "mean of all atoms": 0.04}, "gap_eV": {"r²SCAN+rVV10": 1.41, "HSE06-D3(BJ)": 1.83}, "band_edges_from_the_vacuum_eV": {"r²SCAN+rVV10": {"highest_filled": -4.96, "lowest_empty": -3.56}, "HSE06-D3(BJ)": {"highest_filled": -5.21, "lowest_empty": -3.38}}, "dipole_e_Å": 0.04}, {"state": "the leaving gas", "is": "a molecule of H₂", "lengths_Å": {"H64–H74": 0.74}, "stiff_vibrations_per_cm": [4428], "bonded_neighbours_Å": {"H64": "H74 0.74", "H74": "H64 0.74"}, "loewdin_charges_e": {"H64": 0.04, "H74": 0.04, "mean of all atoms": 0.04}, "homo_lumo_gap_eV": {"r²SCAN+rVV10": 10.91, "HSE06-D3(BJ)": 11.49}}]}, "structures": {"about": "Positions in Å of the reacting groups and the atoms that hold them, with the vacuum along +z. The minima and saddles are r²SCAN+rVV10's. The slab is periodic in its plane, so two bonded atoms may be printed a cell apart.", "the path's start": "Si37 5.77 5.55 13.76; Si43 1.92 5.55 13.77; Si45 3.84 2.21 13.79; Si46 3.85 4.44 14.52; H64 3.85 4.49 16.02; O73 3.75 2.14 17.83; H74 3.86 2.98 17.37; H75 4.61 1.72 17.76", "the saddle": "Si37 5.77 5.56 13.77; Si43 1.92 5.55 13.78; Si45 3.83 2.29 13.75; Si46 3.85 4.52 14.64; H64 3.88 5.78 15.89; O73 3.89 3.75 16.37; H74 4.00 4.87 16.55; H75 4.63 3.17 16.58", "the path's end": "Si37 5.76 5.55 13.76; Si43 1.92 5.55 13.77; Si45 3.84 2.22 13.76; Si46 3.83 4.44 14.54; H64 4.16 6.66 18.74; O73 3.74 4.50 16.21; H74 3.87 6.36 18.13; H75 4.46 4.10 16.70"}, "run_times": ["search for the step's paths with the learned potential PET-MAD and D3(BJ) (75 atoms): 1,201 s on 16 vCPUs (AMD EPYC).", "starts for a second search with the learned potential PET-MAD and D3(BJ) (75 atoms): 142 s on 8 vCPUs (Intel Xeon).", "searches for saddles and their ends with a learned potential, and not DFT (75 atoms): 27 s on one shared H100.", "single points on a second search's paths with the learned potential PET-MAD and D3(BJ) (75 atoms): 35 s on 4 vCPUs (AMD EPYC).", "r²SCAN+rVV10 relaxation, with the learned potential PET-MAD choosing the steps, 8 runs (72 to 75 atoms): 26 to 94 s each on 16 vCPUs (AMD EPYC, Intel Xeon).", "r²SCAN+rVV10 single point, with a search for lower electronic states, 11 runs (72 to 75 atoms): 46 to 82 s each on 16 vCPUs (AMD EPYC, Intel Xeon).", "r²SCAN+rVV10 relaxation of a molecule in the DFT code, with the learned potential PET-MAD choosing the steps, 2 runs (2 to 3 atoms): 9 to 15 s each on 8 vCPUs (AMD EPYC).", "r²SCAN+rVV10 single point of a molecule in the DFT code, with a search for lower electronic states, 2 runs (2 to 3 atoms): 13 to 17 s each on 8 vCPUs (AMD EPYC).", "r²SCAN+rVV10 search for saddles and their ends in the DFT code, with the learned potential PET-MAD choosing the steps (75 atoms): 713 s on 16 vCPUs (Intel Xeon).", "search for the lowest product with the learned potential PET-MAD and D3(BJ) (75 atoms): 161 s on 16 vCPUs (AMD EPYC).", "first guesses at the step's saddles with the learned potential PET-MAD and D3(BJ) (75 atoms): 259 s on 16 vCPUs (AMD EPYC).", "relaxations with a learned potential, and not DFT (73 atoms): 14 s on one shared H100.", "checks of the proposed structures with the learned potential PET-MAD and D3(BJ) (75 atoms): 21 s on 8 vCPUs (AMD EPYC).", "rev-vdW-DF2 single point of a molecule in the DFT code, with a search for lower electronic states, 2 runs (2 to 3 atoms): 9 s each on 8 vCPUs (AMD EPYC).", "RPBE single point of a molecule in the DFT code, with a search for lower electronic states, 2 runs (2 to 3 atoms): 6 to 10 s each on 8 vCPUs (AMD EPYC, Intel Xeon).", "HSE06-D3(BJ) single point of a molecule in the DFT code, with a search for lower electronic states, 2 runs (2 to 3 atoms): 8 to 11 s each on 8 vCPUs (AMD EPYC).", "ωB97M-V single point of a molecule in the DFT code, with a search for lower electronic states, 2 runs (2 to 3 atoms): 30 to 63 s each on 8 vCPUs (AMD EPYC, Intel Xeon).", "rev-vdW-DF2 single point, with a search for lower electronic states (72 atoms): 30 s on 16 vCPUs (AMD EPYC).", "RPBE single point, with a search for lower electronic states (72 atoms): 24 s on 16 vCPUs (AMD EPYC).", "HSE06-D3(BJ) single point, with a search for lower electronic states (72 atoms): 21 s on one H200.", "ωB97M-V single point, with a search for lower electronic states (72 atoms): 40 s on one H200.", "rev-vdW-DF2 single points on 4 structures in the DFT code, with a search for lower electronic states (75 atoms): 185 s on 16 vCPUs (AMD EPYC).", "RPBE single points on 4 structures in the DFT code, with a search for lower electronic states (75 atoms): 366 s on 16 vCPUs (Intel Xeon).", "HSE06-D3(BJ) single points on 4 structures in the DFT code, with a search for lower electronic states (75 atoms): 53 s on one H200.", "ωB97M-V single points on 4 structures in the DFT code, with a search for lower electronic states (75 atoms): 135 s on one H200.", "r²SCAN+rVV10 force constants by finite differences in the DFT code, 5 runs (72 to 75 atoms): 163 to 532 s each on 16 vCPUs (AMD EPYC, Intel Xeon).", "r²SCAN+rVV10 force constants by finite differences in the DFT code, 2 runs (2 to 3 atoms): 18 to 32 s each on 8 vCPUs (AMD EPYC).", "single points of a molecule or a capped cluster in HSE06-D3(BJ), ωB97M-V, r²SCAN+rVV10, in a triple-zeta basis, in the DFT code, 7 runs (2 to 17 atoms): 2 to 16 s each on 8 vCPUs (AMD EPYC, Intel Xeon).", "CCSD(T) of a molecule or a capped cluster in a triple-zeta basis, with MP2 in a quadruple-zeta one, in the DFT code, 7 runs (2 to 17 atoms): 3 to 115 s each on 8 vCPUs (AMD EPYC, Intel Xeon)."]}